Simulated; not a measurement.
{"material": "amorphous Ag₁₇Se₈₃", "nominal_atomic_percent": {"Ag": 17.0, "Se": 83.0}, "how_its_cells_were_made": "The learned potential PET-MAD-S 1.6 cooled 6 melts of about 100 atoms (starting temperature 700 to 800 K) at 5.3 to 6.2 K/ps, under 1 GPa and with its pressure corrected to DFT's, to 45% of their starting temperature, and then to 300 K in a few ps. VASP, in r²SCAN+rVV10 without spin, then relaxed each glass's atoms and volume at 0 K. The melts were cooled under a load, which was chosen to bring six trial glasses near their measured densities. So fast a quench leaves more disorder than a real glass has, and the composition may really crystallise or unmix.", "cell": "Number 2 of 6. One cell's values scatter about the glass's.", "atoms_in_the_cell": {"Ag": 16, "Se": 81}, "structure": {"method": "A learned potential's quench, last relaxed in r²SCAN+rVV10 by our DFT code.", "cubic_cell_side_angstrom": 13.745, "positions_angstrom": {"Ag": [[8.29, 11.56, 8.86], [2.4, 2.67, 6.15], [2.5, 0.49, 10.06], [12.29, 11.87, 9.9], [5.54, 12.21, 8.06], [0.79, 3.29, 3.74], [7.65, 1.5, 6.47], [0.6, 7.82, 0.09], [0.29, 13.55, 13.66], [13.08, 4.96, 1.63], [12.4, 1.53, 4.69], [1.19, 0.01, 6.11], [5.69, 7.27, 0.79], [9.87, 9.39, 7.28], [10.18, 11.13, 2.9], [5.65, 9.31, 4.41]], "Se": [[2.55, 12.57, 8.09], [9.72, 0.3, 8.25], [2.2, 1.04, 2.67], [3.74, 10.9, 3.17], [6.21, 4.63, 6.79], [8.66, 13.33, 3.46], [0.21, 9.91, 12.37], [10.0, 3.97, 7.41], [5.87, 3.28, 12.5], [9.94, 8.86, 13.49], [0.29, 3.43, 7.77], [3.89, 9.62, 10.04], [12.12, 1.81, 10.78], [8.41, 0.63, 1.33], [1.23, 2.6, 13.24], [12.42, 4.15, 5.25], [5.64, 6.57, 7.86], [3.28, 0.67, 4.74], [3.28, 5.63, 11.78], [10.16, 10.27, 10.05], [6.69, 13.28, 10.24], [5.87, 9.79, 8.84], [6.74, 2.88, 3.78], [7.93, 9.72, 2.95], [11.73, 5.86, 3.74], [7.92, 2.35, 11.88], [6.73, 10.27, 1.04], [2.14, 11.8, 12.85], [5.57, 12.46, 12.1], [3.61, 0.0, 12.45], [12.04, 1.52, 0.23], [1.01, 10.97, 8.96], [12.81, 7.9, 4.45], [9.67, 3.94, 12.42], [8.75, 5.92, 11.65], [10.18, 0.48, 10.54], [1.8, 4.04, 1.2], [5.24, 11.97, 1.72], [8.56, 11.47, 6.17], [8.72, 6.74, 5.61], [8.08, 6.37, 3.32], [12.2, 11.03, 13.43], [2.56, 9.39, 1.66], [8.63, 4.14, 3.07], [12.99, 1.28, 7.34], [0.74, 6.98, 10.21], [13.17, 12.84, 4.36], [10.23, 13.52, 0.19], [13.72, 5.14, 11.59], [0.72, 12.78, 2.39], [11.62, 7.48, 7.87], [5.03, 7.08, 3.27], [12.54, 8.25, 9.96], [1.57, 9.83, 5.54], [11.38, 12.57, 7.36], [5.02, 3.71, 2.43], [1.71, 3.14, 9.7], [11.09, 9.4, 4.82], [7.15, 8.11, 6.62], [2.71, 6.27, 0.27], [3.73, 3.82, 8.61], [7.82, 3.6, 8.29], [5.25, 0.84, 7.15], [5.32, 6.84, 11.93], [10.88, 5.43, 8.97], [5.05, 1.95, 9.27], [12.37, 6.21, 13.19], [13.69, 0.08, 11.09], [8.4, 7.06, 13.71], [2.77, 4.92, 4.85], [4.52, 9.08, 12.21], [6.27, 11.55, 5.62], [13.56, 10.36, 7.04], [2.88, 8.23, 6.69], [9.58, 1.26, 4.85], [2.67, 7.42, 3.05], [12.53, 10.62, 1.94], [11.86, 2.53, 2.26], [1.79, 6.16, 6.64], [4.96, 2.17, 0.64], [8.86, 10.36, 12.05]]}}, "density": {"method": "The volume that VASP's r²SCAN+rVV10 gave after the learned potential's quench.", "known_error": "It was about 4% under the measured density in 32 chalcogenide glasses and films.", "g_per_cm3": 5.19}, "thermal_conductivity": {"method": "Calculated by the harmonic theory of Allen and Feldman, in r²SCAN+rVV10 without spin, by our plane-wave PAW DFT code. That relaxed the cell's atoms again at its volume, to 0.003 eV/Å, and found its force constants by perturbation theory, at 420 eV and Γ. They were interpolated to 4×4×4 wavevectors. The long-ranged forces of the Born charges are left out in this cell, where the filled and empty levels at that k-point, which may be a defect's, lie within 0.5 eV, and the levels there are smeared by 0.05 eV. A mode's diffusivity sums its couplings to the others by the heat flux, and we gave that sum's delta function a Gaussian's standard deviation of 0.34 meV, which is four spacings of the lower half of the modes. The modes have Bose–Einstein statistics, and the structure is frozen at every temperature. Anharmonicity, the long free paths of sound waves, any electrons' heat and a film's interfaces are left out.", "known_error": "It usually reads low, and it failed its check on changes. For about 35 chalcogenide glasses and films at room temperature, it gave a median of about 0.75 of the measured value, and 0.6 to 1.15 for eight in ten. Most bulk selenides read about 0.7, as did Ge₂Sb₂Te₅, the best-measured film, while one laboratory's films and two Te-rich glasses mostly read high. It followed the changes among bulk Ge–Ga–Se glasses, but among like tellurides it did worse than assuming none. Other temperatures are unchecked, and many such glasses soften or crystallise below 600 K.", "at_300_k_w_per_m_k": 0.164, "along_x_y_and_z_at_300_k_w_per_m_k": [0.174, 0.158, 0.162], "by_temperature_w_per_m_k": {"100 K": 0.153, "150 K": 0.16, "200 K": 0.162, "250 K": 0.164, "300 K": 0.164, "400 K": 0.165, "500 K": 0.166, "600 K": 0.166}}, "run_times": ["r²SCAN+rVV10 relaxation, perturbation theory and Allen–Feldman sums in our DFT code (97 atoms): 3,266 s on 16 vCPUs (AMD EPYC)."]}